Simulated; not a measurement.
{"film": "amorphous In–Si oxide (In:Si = 5:1)", "defect": "one H in an oxygen vacancy", "series": "Single H atoms in oxygen vacancies in amorphous In–Si oxide (In:Si = 5:1), from site to site", "method": "Plane-wave PAW DFT in our DFT code, at the one k-point (¼, ¼, ¼) and at the film's own fixed lattice. r²SCAN found the structures, with the middle of a smooth cutoff at 330 eV in the searches and then at 540 eV. HSE06, DD-PBE0 and HISS are single points at those structures, at 510 eV. DD-PBE0 has 1/ε∞ = 0.274 of exact exchange, by the film's calculated ε∞, and HISS is a double range-separated hybrid. An even number of electrons was relaxed without spin, and then tested for a lower magnetic state in r²SCAN, but in the hybrids only at saddles with a narrow gap. \"HSE06, relaxed\" is no single point, but has each structure converged again in HSE06. At each charge DFT relaxed starting structures about the site, and for a full shell that stayed there a learned potential proposed more. The lowest form at the site was taken, which needn't be the lowest in the cell. Where hops were searched, it then settled, step by step, into any lower minimum that it reaches with its electrons kept, either over less than 0.2 eV or, if that minimum is no hop away, by a way no higher than its lowest hop. Values are for the settled form unless they say otherwise. Only forms with the H on metal were searched, and a hydroxyl beside trapped electrons may lie lower, as one did by 1.1 eV in r²SCAN in a cell of amorphous SnO₂. Further electrons count as the defect's if a metal within 4.2 Å of the H has a good share of them, so their trap may be a new bond beside it. Some starts at −1 moved metals, an O or the H by 1 to 3 Å to make room for one, and how fast such a form arises is unknown. The learned potential followed up only the first round of those starts, and only where that gave a new or lower form. A formation energy has the Fermi level at the conduction edge, counts O from ½O₂ and H from ½H₂ at rest, and has Kumagai and Oba's correction for a charge's images. A level (q/q′) is the Fermi level at which those charges tie. Levels are counted from the same method's conduction edge in the perfect cell, with its atoms at rest, so a negative one is in the gap and a positive one in the band. That edge is at Γ, from a 2×2×2 mesh. Electrons that spread over more than a quarter of the atoms are the band's, and give no value. Atoms' shares and charges, lengths and harmonic wavenumbers are r²SCAN's. A free energy adds the ideal gas and three modes for each atom that comes or goes, and no other change in the film's vibrations or edges. To see whether the glass itself had relaxed, each full shell's form was undone, with any missing O put back in the best of up to 25 holes. A form one hop away wasn't, and may include such a gain. It's the end of one of the lowest few hops, and others may end lower. A metal counts as bonded to O and to H within 2.65 and 2.45 Å for In and 2.15 and 1.95 Å for Si. A bond to O is broken or made if it passes that by 0.15 Å on both sides. Coordinates are in Å from the O, the vacant site, the H or the middle of two H.", "film's_making": "The film is modelled by 6 cubic and periodic cells of 155 atoms, with no surface and no hydrogen of their own. They're fully oxidised (In at +3, Si at +4), so no cation dopes them, and they have no carriers. A learned potential cooled each from a melt, at 30 K/ps from 1,900 to 700 K, at no pressure. Its cations began mixed at random, and cells so small can't show whether they would separate. r²SCAN relaxed the cells to zero pressure, though a cube keeps a shear stress, mostly of 1 to 2 GPa, and aged them: it put a vacancy (neutral, and +2) or a proton at each O, or a hydride beside each metal atom, relaxed, undid that and relaxed again, and kept forms that were over 0.04 eV lower with no O–O or metal–metal bond. A wider search can still find lower ones. A sputtered or ALD film isn't made so, and its structure may differ.", "known_errors": "A random sample of defects was repeated, across some tens of amorphous oxides of In or Sn with various other cations. At the same structures, 34 r²SCAN levels differed in VASP by 0.03 eV, and 70 formation energies by 0.05 (root mean squares; 2 and 4% of the gap). From each method's conduction edge, 136 levels lay on average 0.53 eV higher in r²SCAN than in the RPA with G₀W₀'s edge, and 0.38 higher in HSE06 (20 and 14% of G₀W₀'s gap). DD-PBE0's and HISS's differed from the RPA's by 2 and 4% of it (root mean squares), though their gaps are 19 and 23% wider. None of those was a one-electron level, or that of a hydroxyl's own search. The following tests are of the same methods in amorphous In–Ga–Zn oxides, and not in this film. At 34 sites r²SCAN's search was repeated with twice the effort and another seed. Of their 60 forms, 49 kept their energy within 0.05 eV. Seven came out lower, by up to 0.4 eV (about 30% of r²SCAN's gap), and four higher, by up to 0.75. Forms in five compositions were relaxed again in cells eight times as large, in r²SCAN at the lower cutoff and with no new search. Some bare vacancies then gave their electrons to the band, and fell by 0.4 to 1.5 eV (30% of r²SCAN's gap or more), so the small cell can hold forms that a film wouldn't. They were all three neutral ones whose filled level lay within 0.3 eV of the conduction edge, three of 13 from there to 0.7, and seven of nine at +1 within 0.6, but none of 13 deeper forms. With electrons kept at the defect, 39 levels moved by 0.05 eV (root mean square; 4% of that gap), and 81 formation energies by 0.06, but 20 others, in which more than five atoms move over 0.5 Å, by 0.18 (15%). Those tests were made before starts that rearrange the film were added at −1. With about twice the starts, that form's energy then stayed within 0.05 eV at 11 of 16 sites, fell at two, by up to 0.7 eV (about half of r²SCAN's gap), and rose at three, by up to 0.5. In cells eight times as large, 20 forms with two electrons trapped beside one H were relaxed again too. Five of the nine whose filled level lay over r²SCAN's conduction edge or within 0.3 eV of it gave them to the band, but none of 11 deeper ones. With their electrons kept, their levels moved by 0.05 eV (root mean square; 3% of r²SCAN's gap).", "lab_check": "Nothing that this method gives for defects in this film has been checked against measurements. Against six measured amorphous oxides with Sn or Mg, HSE06's gaps were on average 31% too narrow, and HISS's and DD-PBE0's 12 and 15% off (root mean squares). What follows is of the same method in oxides of In, Ga and Zn alone. We found no measured thermodynamic level or formation energy of this defect in an amorphous film, so those and their trends with composition are unchecked. In crystalline ZnO, r²SCAN makes H on an O site a shallow donor, as is observed. Five of hydrogen's harmonic wavenumbers in crystalline ZnO and In₂O₃ were 5.3% from measured ones in r²SCAN (root mean square, with the stretches' anharmonicity taken out), which just misses our bar of 5%. This defect's two were 8% low and 5% high. HSE06's gap of amorphous InGaZnO₄ is 21% under measured ones, and DD-PBE0's and HISS's are 8 to 9% over.", "cell": {"atoms": "In50 Si10 O95", "side_Å": 12.6, "film's_density_g/cm³": 6.14}, "site": "cell 1, site 109 (In4), an O that was chosen at random, apart from its cell's others", "that_O_in_the_perfect_film": {"its_metals_(and_how_many_O_each_has)": "In at 2.05 Å (5 O), In at 2.18 Å (6 O), In at 2.30 Å (6 O), In at 2.44 Å (7 O)", "Bader_charge_e": -1.27, "electron's_potential_energy_over_the_mean_at_O_eV": -0.18, "atoms_within_3.5_Å_xyz": "O 0.00 0.00 0.00; In 1.76 0.60 -0.86; In -1.98 0.31 -0.87; In 0.57 -1.73 1.40; In -0.15 1.45 1.95; O -0.73 -0.62 2.58; O -2.26 1.32 1.22; O 1.94 1.76 1.26; O 1.14 -2.63 -0.93; O -0.99 -2.83 0.42; O -1.35 -0.54 -2.86; O 2.42 -0.85 1.99; O -3.10 -1.11 0.27; O -0.30 3.27 0.49; O 1.63 2.61 -1.52; O -2.02 2.37 -1.50"}, "cell's_gap_eV": {"r²SCAN": 1.48, "HSE06": 2.46, "DD-PBE0": 3.38, "HISS": 3.41, "HSE06, relaxed": 2.51}, "calculated_static_permittivity_in_the_correction": 13.7, "charges": [{"charge": "+1", "starting_structures": "28", "hydrogen_is": "H on metal", "hydrogen": [{"nearest_O_Å": 2.818, "its_metals": "In at 1.81 Å (4 O), In at 2.16 Å (5 O)", "Bader_charge_e": -0.43}], "from_the_chosen_site_Å": 0.47, "film's_change": {"furthest_move": "In by 0.39 Å", "bonds_made": "1 In–O"}, "atoms_within_3.5_Å_xyz": "H 0.00 0.00 0.00; In 1.71 0.41 -0.44; In -2.07 0.29 -0.51; O -1.33 -0.59 -2.41; O -2.12 1.22 1.57; In -0.12 1.46 2.52; O 1.21 -2.68 -0.50; O 1.90 1.56 1.70; O -0.63 -0.65 2.91; In 0.60 -2.10 2.14; O -0.91 -2.84 0.86; O 1.66 2.47 -1.05; O -1.97 2.34 -1.08; O -0.23 3.19 0.98; O -3.06 -1.19 0.67; O 2.05 0.19 -2.65; Si -0.21 -3.41 -0.48", "H's_wavenumbers_cm⁻¹": [1452, 667, 617], "formation_energy_eV": {"r²SCAN": 3.18, "HSE06": 3.12, "DD-PBE0": 3.54, "HISS": 3.76, "HSE06, relaxed": 3.13}, "of_which_the_images'_correction_in_r²SCAN_eV": 0.1, "a_lower_form_one_hop_away": {"hop": "from H on metal to a hydroxyl", "barrier_in_r²SCAN_eV": 1.33, "formation_energy_eV": {"r²SCAN": 2.63, "HSE06": 2.44, "DD-PBE0": 2.88, "HISS": 3.19, "HSE06, relaxed": 2.48}}, "to_add_for_a_free_energy_eV": {"for its O, against 0.2 bar of O₂": {"100 °C": -0.38}, "for its H, against 0.05 bar of H₂": {"100 °C": 0.28}, "note": "Those two gases can't be in equilibrium together. In H₂, water sets a far lower potential for O, which wasn't calculated."}}, {"charge": "0", "starting_structures": "7, of which 7 gave electrons to the conduction band", "no_form": "r²SCAN found none here, and the hybrids weren't tried."}, {"charge": "−1", "starting_structures": "68, of which 39 gave electrons to the conduction band, 5 trapped their charge elsewhere in the film and 1 went to another place or bonding", "hydrogen_is": "H on metal", "hydrogen": [{"nearest_O_Å": 2.762, "its_metals": "In at 1.74 Å (4 O), In at 2.20 Å (4 O)", "Bader_charge_e": -0.4}], "trapped_electrons": {"of_the_highest_filled_level": "In with 4 O has 18% (and gains 0.50 e), In with 4 O has 17% (and gains 0.55 e)", "closest_of_those_metals": "In–In at 2.86 Å, against 3.46 in the perfect film"}, "from_the_chosen_site_Å": 0.86, "film's_change": {"furthest_move": "O by 0.88 Å", "move_over_0.5_Å": "3 O", "bonds_broken": "3 In–O", "bonds_made": "2 In–O"}, "atoms_within_3.5_Å_xyz": "H 0.00 0.00 0.00; In -1.58 -0.18 -0.71; In 2.18 -0.14 -0.24; O -1.64 2.00 -0.96; In 0.39 1.19 2.64; O -0.87 -1.03 -2.60; O 0.16 2.74 1.06; In 1.34 -2.05 1.72; O 2.04 1.99 -0.96; O -0.05 -0.92 2.87; O -2.57 -1.44 0.75; In 0.17 2.95 -1.35; O -0.41 -3.16 0.71; O 2.42 1.29 1.86; O -1.97 1.15 2.42", "H's_wavenumbers_cm⁻¹": [1683, 592, 503], "trapped_electrons'_Kohn–Sham_level_eV": {"r²SCAN": 0.02, "HSE06": -0.47, "DD-PBE0": -1.27, "HISS": -0.92, "HSE06, relaxed": -0.67}, "formation_energy_eV": {"r²SCAN": 4.56, "HSE06": 4.07, "DD-PBE0": 3.72, "HISS": 3.99, "HSE06, relaxed": 4.04}, "of_which_the_images'_correction_in_r²SCAN_eV": 0.07, "to_add_for_a_free_energy_eV": {"for its O, against 0.2 bar of O₂": {"100 °C": -0.38}, "for its H, against 0.05 bar of H₂": {"100 °C": 0.28}, "note": "Those two gases can't be in equilibrium together. In H₂, water sets a far lower potential for O, which wasn't calculated."}}], "level_(+1/−1)_from_the_conduction_edge_eV": {"r²SCAN": 0.69, "HSE06": 0.47, "DD-PBE0": 0.09, "HISS": 0.11, "HSE06, relaxed": 0.45}, "that_level_with_the_lower_forms_one_hop_away_eV": {"r²SCAN": 0.97, "HSE06": 0.81, "DD-PBE0": 0.42, "HISS": 0.4, "HSE06, relaxed": 0.78}, "stable_charge_at_the_conduction_edge,_before_any_hop": {"r²SCAN": "+1", "HSE06": "+1", "DD-PBE0": "+1", "HISS": "+1", "HSE06, relaxed": "+1"}, "those_methods_agree_on_it": true, "formation_energy_of_this_site's_vacancy_with_no_H,_before_any_settling_elsewhere,_by_charge_eV": {"+2": {"r²SCAN": 3.76, "HSE06": 3.76, "DD-PBE0": 4.57, "HISS": 4.77, "HSE06, relaxed": 3.88}, "0": {"r²SCAN": 3.45, "HSE06": 3.14, "DD-PBE0": 3.19, "HISS": 3.53, "HSE06, relaxed": 3.11}}, "energy_of_filling_it_from_H₂,_for_each_H,_with_electrons_at_the_conduction_edge_eV": {"from charge 0 to +1": {"r²SCAN": -0.27, "HSE06": -0.02, "DD-PBE0": 0.35, "HISS": 0.24, "HSE06, relaxed": 0.03}, "from charge +2 to +1": {"r²SCAN": -0.58, "HSE06": -0.64, "DD-PBE0": -1.04, "HISS": -1.01, "HSE06, relaxed": -0.74}}, "notes": ["At charge −1, in r²SCAN, the highest filled level lies over the conduction edge or within 0.3 eV of it, so in a larger cell the band may take its electrons."], "note_on_the_runs": "A run of rough relaxations has up to four, with the time of all and the steps of the longest.", "run_times": ["rough r²SCAN relaxations of a search, in our DFT code, 42 runs (155 atoms): 89 to 1,494 s each on 4 vCPUs (AMD EPYC, Intel Xeon).", "relaxations with a learned potential, and not DFT, 2 runs (155 atoms): 7 to 11 s each on one shared H100.", "r²SCAN relaxation and single point, in our DFT code, 3 runs (155 atoms): 134 to 145 s each on 8 vCPUs (AMD EPYC).", "single points in HSE06, DD-PBE0, HISS, with the search for lower states, in our DFT code, 3 runs (155 atoms): 35 to 37 s each on one H100.", "HSE06 relaxation and single point, in our DFT code, 3 runs (155 atoms): 21 to 24 s each on one H100.", "r²SCAN force constants by finite differences, in our DFT code, 3 runs (155 atoms): 217 to 516 s each on 8 vCPUs (AMD EPYC, Intel Xeon).", "the molecule O₂ in each method, in our DFT code (2 atoms): 195 s on 8 vCPUs (AMD EPYC).", "the molecule H₂ in each method, in our DFT code (2 atoms): 158 s on 8 vCPUs (AMD EPYC).", "single points in r²SCAN, HSE06, DD-PBE0, HISS, with the search for lower states, in our DFT code (155 atoms): 99 s on one H100.", "single points in HSE06, with the search for lower states, in our DFT code (155 atoms): 33 s on one H100."]}